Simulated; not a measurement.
{"formula": "Mo3Sb7", "space_group": "Im-3m", "property": "sound speeds, the Debye temperature, and rough estimates of the thermal conductivity", "method": {"name": "Christoffel's equation for sound, starting from the crystal as relaxed in BEEF-vdW", "program": "VASP 6.6.1", "run_in": "BEEF-vdW", "by_quantity": ["Debye temperature, longitudinal speed of sound, transverse speed of sound: BEEF-vdW, from the elastic constants"], "in_general": "The elastic constants, from strained cells in the ground state's own method, give the speeds and the Debye temperature. Cahill's model gives the conductivity of a glass, and Slack's formula a rough one for the crystal, with no scattering calculated and the anharmonicity guessed from Poisson's ratio. In our test on 51 measured crystals, with r²SCAN's elastic constants, Slack's was typically off by a factor of 2.6, either way. The ground state's own program gives the stresses. Our own scripts fit the elastic constants to them, and apply the published formulas."}, "structure": {"cell": {"a": 9.709}, "sites": [["Mo", "12e", 0.3424, 0, 0], ["Sb", "12d", 0.25, 0, 0.5], ["Sb", "16f", 0.1607, 0.1607, 0.1607]], "relaxed_in": "BEEF-vdW", "starting_structure": "a calculated one from the Alexandria database"}, "values": {"longitudinal_sound_speed_of_a_polycrystal_in_km/s": 4.53, "shear_sound_speed_of_a_polycrystal_in_km/s": 2.51, "Debye_mean_of_the_sound_speeds_in_km/s": 2.79, "highest_sound_speed_in_any_direction_in_km/s": 4.66, "lowest_sound_speed_in_any_direction_in_km/s": 2.28, "acoustic_impedance_of_a_polycrystal_in_MRayl": 37.5, "Debye_temperature_from_the_elastic_constants_in_K": 293, "least_lattice_thermal_conductivity_at_300_K_by_Cahill's_model_in_W/(m_K)": 0.62, "lattice_thermal_conductivity_at_300_K_by_Slack's_formula_in_W/(m_K)": null}, "notes_on_the_results": {"notes": ["Sound, from the elastic constants by VASP's BEEF-vdW: in a polycrystal 4.53 km/s lengthwise and 2.51 in shear, from a bulk modulus of 101 GPa, a shear modulus of 52.1 GPa and a density of 8.28 g/cm³. Its acoustic impedance is 37.5 MRayl.", "The three waves' speeds in km/s are 4.37, 2.67 and 2.67 along a. Over all directions they range from 2.28 to 4.66.", "Debye temperature: 293 K, from a mean speed of 2.79 km/s, which is over the single crystal's directions and weights the slowest waves most.", "Cahill's model gives 0.62 W/(m K) at 300 K for the conductivity that its lattice would have as a glass, which is roughly the least that it could have.", "In BEEF-vdW it is a metal, whose electrons carry and scatter heat, so Slack's estimate is left out."]}, "run_times": {"this_calculation": ["The learned potential PET-OMat, finite-difference Hessian to precondition DFT's relaxation, 2 runs (20 atoms): 9 to 10 s each on 4 vCPUs (AMD EPYC).", "VASP, BEEF-vdW relaxation in a fixed cell for the elastic constants, 2 runs (20 atoms, 7×7×7 k-mesh): 43 min (7 steps) and 2.4 h (12 steps) on 32 vCPUs.", "Together these used 98 vCPU-hours."]}}